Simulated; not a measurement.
{"formula": "MnPd4Au4", "space_group": "I4/mmm", "property": "Mössbauer parameters", "of": {"nucleus": "197Au"}, "method": {"name": "r²SCAN", "program": "dft", "known_error": "Those of linear gold(I) were 11 to 38% too small, and those of square-planar gold(III) up to 1.9 mm/s off, most of all where the measured one is near zero. These runs use the DFT code's usual PAW data, as the ground state did."}, "notes": ["The hyperfine field rests on the calculated magnetic order, leaves out its orbital and dipolar parts, which can be as large, and isn't given as a value. It has hardly been tested at this nucleus, and may be several times off.", "Spin–orbit coupling is left out, which can move the gradients at and beside Au. In our tests it moved some heavy elements' by next to nothing, and Bi's in Bi₂Se₃ by over half.", "The gradients are those of the magnetic state, whose order, uneven filling of the orbitals or slight distortion can give a site a gradient or an asymmetry that the structure's symmetry forbids.", "The remaining notes are on the crystal's structure and ground state.", "r²SCAN can give a metal moments that are too large, or that the real one lacks, and can choose the wrong order."], "structure": {"cell": {"a": 8.529, "c": 3.963}, "sites": [["Mn", "2a", 0, 0, 0], ["Pd", "8h", 0.3366, 0.3366, 0], ["Au", "8i", 0.3268, 0, 0]], "relaxed_in": "r²SCAN", "starting_structure": "a calculated one from the Alexandria database"}, "values": {"sites": {"Au": {"isomer_shift_mm_per_s": null, "quadrupole_splitting_mm_per_s": 0.67, "Vzz_1e21_V_per_m2": 6.3, "asymmetry": 0.1, "Vzz_axis": "at right angles to c (along its bonds to Au and Mn)", "contact_hyperfine_field_T": null}}}, "ground_state": {"method": "r²SCAN", "program": "dft", "energy_above_hull_meV_per_atom": 4, "magnetic_order": "ferromagnetic"}, "notes_on_the_results": {"notes": ["The parameters are for atoms at rest. Velocities are for the γ ray of 77.3 keV. The splitting has the sign of eQVzz, for the ground level's tabulated quadrupole moment Q of +547 mb (Stone, IAEA, INDC(NDS)-0833, 2021).", "At Au the isomer shift comes out as +0.81 mm/s.", "At Au the calculation gives a contact hyperfine field of −43.4 T, counted as positive along the crystal's net spin moment.", "By Löwdin's projections in the DFT code, Au's d orbitals hold 9.73 electrons, and dxy + dx²−y² − (dxz + dyz)/2 − dz² is +0.01, with z along the axis of Vzz. These counts move charge from anions to cations, so they compare only between sites with like neighbours, and to about 0.03 electron. A positive imbalance makes Vzz more positive, but uneven p orbitals, which aren't counted, often outweigh it.", "The isomer shift is against a source in Pt, from the density at the nucleus by a straight line that is fitted to the measured shifts of 12 sites. It misses those by nearly a fifth of their range, so the shift isn't given as a value."]}, "run_times": {"this_property": ["r²SCAN single point with electric field gradients (9 atoms, 3,000 k-points, spin-polarised): 2.4 min on 16 vCPUs (Intel Xeon).", "r²SCAN single point with electric field gradients on a coarser k-mesh as a check (9 atoms, 1,296 k-points, spin-polarised): 2.1 min on 4 vCPUs (Intel Xeon).", "r²SCAN single point (9 atoms, 648 k-points, spin-polarised): 86 s on 4 vCPUs (AMD EPYC).", "Together these used 52 vCPU-minutes."]}}